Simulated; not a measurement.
{"formula": "BaCo4Sn12", "space_group": "Im-3", "property": "magnetic ground state among collinear orders", "method": {"name": "r²SCAN", "program": "dft", "known_error": "On metals of V to Ni other than oxides and halides in our tests, it told rightly whether a magnet has a net moment or is an antiferromagnet in 82 of 96, made strong magnets' net moments 14% too large on average, and gave moments to 13 of 22 that have no magnetic order. Its competing phases and elements may have used any of our builds. Put on one zero, their energies agreed within 0.13 meV per atom in nine of ten, but about one magnetic run in fifty ended in another state."}, "notes": ["The moments are spins alone, and a site's is that within a sphere whose radius is about 0.4 of its atom's shortest bond.", "The values with spin–orbit coupling rest on a further run, with no atom moved and the spins started along c. All the others leave it out.", "r²SCAN puts the magnetic metals Cr, Fe and Co too low in energy beside many of their compounds, so one that has been made can seem unstable, most of all where that element is among its competing phases. r²SCAN puts grey tin, the reference for Sn, about 0.1 eV per atom too far below white tin, the metal (against the real difference in Mehl et al., arXiv:2010.07168). So a metal's formation energy can be about 0.1 eV too high for each Sn atom, as our fit to measured intermetallics also finds, with a wide scatter. That changes its energy above the hull only where elemental Sn is a competing phase.", "Plain r²SCAN's moments in the antiferromagnetic metals that we tested were about right where the measured ones are large, but 1 to 2 μB too high where those are about 2 μB or less. Plain r²SCAN also gives moments, small or large, to many metals that have no magnetic order."], "caution": "Some of these results are doubtful; see the notes after them.", "values": {"magnetic_order": "antiferromagnetic", "kind_of_order_is_decided_in_this_method": true, "net_moment_μB_per_formula_unit": 0.0, "site_moments_μB": {"Co": [0.91, -0.91]}, "with_spin_orbit": {"sizes_of_spin_moments_μB": {"Co": 0.91}}, "without_it_on_the_same_k_points": {"sizes_of_spin_moments_μB": {"Co": 0.92}}, "list_of_orders": [{"order": "the ground state's order (spins opposed in 1/3 of the Co–Co pairs at 4.63 Å and 2/3 at 6.55 Å)", "energy_meV_per_magnetic_atom": -5.4}, {"order": "parallel spins", "energy_meV_per_magnetic_atom": 0}, {"order": "spins opposed in half of the Co–Co pairs at 4.63 Å and half at 6.55 Å", "energy_meV_per_magnetic_atom": 10.9}, {"order": "spins opposed in 2/3 of the Co–Co pairs at 4.63 Å and half at 6.55 Å", "energy_meV_per_magnetic_atom": 12.3}, {"order": "spins opposed in all of the Co–Co pairs at 4.63 Å and none at 6.55 Å", "energy_meV_per_magnetic_atom": 14.9}]}, "structure": {"cell": {"a": 9.28}, "sites": [["Ba", "2a", 0, 0, 0], ["Co", "8c", 0.25, 0.25, 0.25], ["Sn", "24g", 0, 0.1747, 0.3381]], "relaxed_in": "r²SCAN", "starting_structure": "a calculated one from the Alexandria database"}, "ground_state": {"method": "r²SCAN", "program": "dft", "energy_above_hull_meV_per_atom": 140}, "notes_on_the_results": {"notes": ["By their coarse meshes of k-points, the list's energies can be several meV off.", "Spins are opposed in 1/3 of the Co–Co pairs at 4.64 Å and in 2/3 at 6.56 Å. The spins form alternating (100) layers, 4.6 Å apart.", "This is the lowest state found from eight collinear starts. The list's distances and energies, per Co, are from rougher runs with fewer k-points, on the structure relaxed from parallel spins. With the two compared states relaxed and with the full k-points, this state lies 7.1 meV per Co below parallel spins. The list leaves out further states, from +22 up."]}}